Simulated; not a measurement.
{"formula": "AuNbS2", "space_group": "P6_3/mmc", "property": "band gap", "method": {"name": "HSE06, without phonons or spin–orbit coupling, but for the values that name the coupling", "program": "dft", "known_error": "In our tests on 27 semiconductors to which it gave under 1 eV, HSE06 missed the measured gap by 0.2 eV on average."}, "notes": ["HSE06's band edges were sought on its k-mesh, at points where the ground state's bands lie at or near their edges, and where its own levels pointed to a narrower gap. So a place that symmetry doesn't fix is usually taken from those bands, and is only rough.", "The change that spin–orbit coupling makes to the gap is from HSE06 made self-consistent with it.", "In our tests on 16 gaps under 4 eV, HSE06 with the coupling was 0.2 eV narrower than measured on average, and it can be 1 eV narrower in an ionic crystal.", "Coordinates of k are in the reciprocal axes of the conventional cell."], "caution": "The crystal's structure or ground state is in some doubt; see the notes after the results.", "structure": {"cell": {"a": 3.353, "c": 15.433}, "sites": [["Au", "2a", 0, 0, 0], ["Nb", "2c", "1/3", "2/3", 0.25], ["S", "4e", 0, 0, 0.1503]], "relaxed_in": "r²SCAN", "starting_structure": "a calculated one from the Open Quantum Materials Database"}, "values": {"band_gap_eV": 0.23, "gap_type": "indirect", "valence_top_at": "H", "conduction_bottom_at": "near k = (0.19, 0.19, 0)", "least_direct_gap_eV": 1.12, "least_direct_gap_at": "near k = (0.19, 0.19, 0)", "band_gap_with_spin_orbit_eV": 0.16, "least_direct_gap_with_spin_orbit_eV": 1.13}, "ground_state": {"method": "r²SCAN", "program": "dft", "energy_above_hull_meV_per_atom": 0, "band_gap_eV": 0.0, "band_gap_with_spin_orbit_eV": 0.0, "magnetic_order": "none"}, "notes_on_the_results": {"notes": ["The remaining notes are on the crystal's structure and ground state.", "The ground state's bands, in r²SCAN, touch or overlap only slightly, and that functional can close a real gap."]}, "run_times": {"this_property": ["HSE06 single point with band energies (8 atoms, 128 k-points, bands at 3 k-points): 17 s on 16 vCPUs (AMD EPYC).", "HSE06 single point (8 atoms, 128 k-points): 18 s on 16 vCPUs (AMD EPYC).", "HSE06+SOC single point with band energies (8 atoms, 128 k-points, bands at 2 k-points): 2.2 min on 16 vCPUs (AMD EPYC).", "Together these used 45 vCPU-minutes."]}}